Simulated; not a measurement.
{"formula": "Ni7PtSi8", "space_group": "P-1", "property": "vacancy", "of": {"defect": "Ni vacancy", "site": ["Ni", "2i", 0.2244, 0.914, 0.1265], "charge": 0}, "method": {"name": "r²SCAN supercell, relaxed in a fixed cell", "program": "dft", "known_error": "In 25 pure metals the vacancy's energy was 0.3 eV from the measured one on average and up to 1.1 eV off; no alloy or metallic compound was checked, and of magnetic compounds only two oxides, whose O vacancies were 0.3 and 0.9 eV too high."}, "notes": ["It is in a supercell of 64 atoms that repeats every 8.8 Å.", "In the compound the chemical potential of Ni is at most its element's, and wherever it is lower, the vacancy costs less by as much.", "An element's sites are numbered in the order in which the structure lists them.", "The values leave out spin–orbit coupling."], "structure": {"cell": {"a": 7.656, "b": 7.673, "c": 8.5, "alpha": 114.29, "beta": 114.22, "gamma": 95.03}, "sites": [["Ni", "2i", 0.0292, 0.3394, 0.3762], ["Ni", "2i", 0.1637, 0.9691, 0.6253], ["Ni", "2i", 0.2244, 0.914, 0.1265], ["Ni", "2i", 0.279, 0.5909, 0.8706], ["Ni", "2i", 0.3424, 0.53, 0.3794], ["Ni", "2i", 0.4132, 0.2199, 0.1277], ["Ni", "2i", 0.4682, 0.1573, 0.6195], ["Pt", "2i", 0.0911, 0.2807, 0.8744], ["Si", "2i", 0.066, 0.6376, 0.386], ["Si", "2i", 0.1123, 0.1903, 0.1305], ["Si", "2i", 0.1407, 0.067, 0.3815], ["Si", "2i", 0.2114, 0.6211, 0.1369], ["Si", "2i", 0.3071, 0.8889, 0.8759], ["Si", "2i", 0.3626, 0.4452, 0.6254], ["Si", "2i", 0.4018, 0.3054, 0.8744], ["Si", "2i", 0.4431, 0.8617, 0.6256]], "relaxed_in": "r²SCAN", "starting_structure": "an ordered model of a disordered alloy, made by putting other elements into a structure from the Materials Project or the Crystallography Open Database and relaxing it with the learned potential PET-OMat"}, "values": {"formation_energy_with_its_atom_put_in_its_element_eV": 1.92, "the_same_with_no_atom_moved_eV": 2.12, "element_as": "ferromagnetic fcc Ni (space group Fm-3m)", "change_of_net_moment_muB": 0.0}, "ground_state": {"method": "r²SCAN", "program": "dft", "energy_above_hull_meV_per_atom": 6, "magnetic_order": "none"}, "notes_on_the_results": {"notes": ["Of the sites that DFT relaxed, the cheapest is Ni3.", "Relaxing moves the nearest atoms: 6 Si by 0.04 to 0.16 Å inwards; 1 Ni by 0.01 Å outwards; 1 Pt by 0.02 Å inwards.", "A learned potential (PET-OMat) gave DFT its first guesses, and found no other low minimum by pushing the atoms around this vacancy. Also relaxed: Ni4, 0.01 eV higher (its largest move is Si's 0.17 Å); Ni2, 0.10 eV higher (its largest move is Si's 0.14 Å); Ni7, 0.11 eV higher (its largest move is Si's 0.19 Å); Ni1, 0.11 eV higher; Ni6, 0.13 eV higher; Ni5, 0.18 eV higher."]}, "run_times": {"this_property": ["The learned potential PET-OMat, relaxations of a supercell with a vacancy (63 atoms, 7 defect positions): 50 s on 16 vCPUs (AMD EPYC).", "r²SCAN relaxation in a fixed cell, 6 runs (3×3×3 k-mesh): from 51 s (63 atoms, 4 steps) to 2.2 min (63 atoms, 5 steps) on 16 vCPUs, summing to 7.2 min.", "r²SCAN relaxation in a fixed cell, 2 runs (63 atoms, 3×3×3 k-mesh, 4 steps): 5 s each on one H100 GPU.", "r²SCAN single point, 6 runs (63 atoms): from 4 s (3×3×3 k-mesh) to 11 s (200 k-points) on one H100 GPU, summing to 36 s.", "r²SCAN single point, 23 runs: from 46 s (63 atoms, 3×3×3 k-mesh) to 20 min (63 atoms, 200 k-points) on 16 vCPUs, summing to 79 min.", "r²SCAN single point (32 atoms, 54 k-points): 35 s on 4 vCPUs (AMD EPYC 9R45).", "Together these used 23 vCPU-hours and 46 s of an H100.", "Its runs, timed or not, include those on the perfect crystal, but not any shared ones behind its element's energy."]}}